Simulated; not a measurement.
{"formula": "Cd4SF6", "space_group": "P4_2/nmc", "property": "relaxed structure and formation energy", "method": {"name": "r²SCAN", "program": "dft", "known_error": "On oxides and halides in our tests, it missed measured formation enthalpies by 0.07 eV per atom and volumes by 1% on average. Its competing phases and elements may have used any of our builds. Put on one zero, their energies agreed within 0.13 meV per atom in nine of ten, but about one magnetic run in fifty ended in another state."}, "notes": ["A learned potential took the relaxation's first steps, and DFT finished it. No distortion of lower symmetry was looked for, except any that an order of spins or orbitals brings, so the crystal may be unstable against one.", "The hull is built from a list of measured and predicted phases of these elements, in the same method. Most of those were relaxed by a learned potential and then loosely by DFT, which in a few left the potential's cell as it was.", "A label such as F1 counts that element's sites, in the structure's order.", "The formation energy is relative to hcp Cd, orthorhombic S₈ and F₂ molecules.", "The relaxed crystal is itself among the listed phases, one from the Materials Project.", "The gap of a halide in r²SCAN is typically 25 to 35% too narrow, by our tests."], "structure": {"origin_choice": 2, "cell": {"a": 7.881, "c": 5.499}, "sites": [["Cd", "8g", 0.25, 0.0151, 0.0147], ["S", "2a", 0.75, 0.25, 0.75], ["F", "4d", 0.25, 0.25, 0.2745], ["F", "8f", 0.5361, 0.4639, 0.25]], "relaxed_in": "r²SCAN", "before_relaxation": {"source": "a calculated one from the Materials Project", "space_group": "P4_2/nmc", "origin_choice": 2, "cell": {"a": 7.891, "c": 5.511}, "sites": [["Cd", "8g", 0.25, 0.015, 0.0164], ["S", "2a", 0.75, 0.25, 0.75], ["F", "4d", 0.25, 0.25, 0.2765], ["F", "8f", 0.5356, 0.4644, 0.25]]}}, "values": {"formation_energy_eV_per_atom": -2.162, "energy_above_hull_meV_per_atom": 27, "cohesive_energy_eV_per_atom": 3.3, "band_gap_eV": 2.45, "gap_is_direct": true, "least_direct_gap_eV": 2.45, "density_g_per_cm3": 5.79, "volume_Å3_per_atom": 15.52, "magnetic_order": "none", "dimensions_of_bonding": 3, "is_polar": false, "nearest_neighbours_Å": {"Cd–F": 2.26, "Cd–S": 2.46}, "neighbours": {"Cd": "6 F at 2.26 to 2.60 Å and 1 S at 2.46 Å", "S": "4 Cd at 2.46 Å", "F1": "4 Cd (2 at 2.27 and 2 at 2.34 Å)", "F2": "4 Cd (2 at 2.26 and 2 at 2.60 Å, the nearest two 133° apart)"}, "shortest_distances_of_other_pairs_Å": {"Cd–Cd": 3.7}, "lowest_mixture_of_other_formulas": [{"formula": "CdF2", "space_group": "Fm-3m", "share_of_atoms": 0.818, "formation_energy_eV_per_atom": -2.495, "structure_is_from": "the Materials Project"}, {"formula": "CdS", "space_group": "P6_3mc", "share_of_atoms": 0.182, "formation_energy_eV_per_atom": -0.81, "structure_is_from": "the Materials Project"}], "energy_above_that_mixture_meV_per_atom": 27}, "notes_on_the_results": {"notes": ["Through its 1 S and 6 F, Cd shares edges with 9 Cd, and corners with 3 Cd.", "Another structure of this formula, one from the Materials Project in space group R-3m, lies 6 meV per atom below the crystal. That structure has a formation energy of −2.168 eV per atom and 14.4 Å³ per atom, and is listed with 11 atoms in its primitive cell. On its own mesh of k-points, that structure's gap is 1.4 eV in r²SCAN.", "No moments survive from a start with parallel spins.", "The band gap is direct, at Γ."]}, "run_times": {"relaxation_and_ground_state": ["The learned potential PET-MAD, first guess at the structure, which DFT may not use (22 atoms): 15 s on 4 vCPUs (AMD EPYC).", "r²SCAN single point, 2 runs (22 atoms): 28 s (24 k-points, spin-polarised) and 53 s (175 k-points) on 4 vCPUs (Intel Xeon).", "r²SCAN relaxation (22 atoms, 24 k-points, 4 steps): 21 s on 4 vCPUs (Intel Xeon).", "r²SCAN single point with band energies (22 atoms, 24 k-points, bands at 38 k-points): 17 s on 16 vCPUs (Intel Xeon).", "r²SCAN single point with band energies (22 atoms, 24 k-points, bands at 12 k-points): 29 s on 4 vCPUs (Intel Xeon).", "Together these used 14 vCPU-minutes."]}}